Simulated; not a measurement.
{"formula": "Ti2WO6", "space_group": "P-31m", "property": "surface energy and work function", "of": {"face": "(1 0 -1 1)", "termination": "O, with O at 0.50 Å and Ti at 0.77 Å beneath it as cut"}, "method": {"name": "r²SCAN on a slab", "program": "dft", "known_error": "In our r²SCAN tests on four faces of Fe and Ni, work functions were 0.25 to 1.0 eV too low, and Fe's mean surface energy matched measurement; other magnets' are untested."}, "notes": ["The slab was started in the crystal's magnetic order, and no other was tried at the face.", "The surface stress is rough: in our test on one face of a metal, it went from 0.8 to 1.9 N/m with the mesh and the thickness.", "The moments are sizes, for each element's outermost atoms, however deep those lie. Each is within a sphere whose radius is about 0.4 of its atom's shortest bond, so a change in that bond at the face changes the value by that alone.", "The cut breaks 6.5 Ti–O (1.99 Å) and 6.5 W–O (1.98 Å) bonds per nm², for the two new faces together.", "In r²SCAN+U (U = 1.4 eV on Ti and 3 eV on W) the crystal has a gap of 0.43 eV. Here it's relaxed and cut without the U, which our slabs keep only for closed shells, or for magnets with a clear gap. The slab's d or f electrons may still have settled in other orbitals than the crystal's, which isn't checked directly.", "The slab's atoms weren't shaken in DFT, so any distortion that orders the orbitals at the face may have been missed. In our tests with a U on six faces whose ions have a choice of orbitals, shaking lowered two surface energies, by 12 and 23%.", "The slab is bare and stoichiometric. A learned potential (PET-OMat) chose its cut and starting positions, from which r²SCAN relaxed it. A reconstruction may have been missed, and no other thickness was tried.", "The values leave out spin–orbit coupling.", "The remaining notes are on the crystal's structure and ground state.", "Without a U, r²SCAN can turn an insulating oxide or halide with moments into a metal.", "The magnetic orders were compared without spin–orbit coupling, which is strong on W, and can change which is lowest.", "r²SCAN can give a metal moments that are too large, or that the real one lacks, and can choose the wrong order."], "caution": "The crystal's structure or ground state is in some doubt; see the notes after the results.", "structure": {"cell": {"a": 4.975, "c": 4.392}, "sites": [["Ti", "2c", "1/3", "2/3", 0], ["W", "1b", 0, 0, 0.5], ["O", "6k", 0.3267, 0, 0.2444]], "relaxed_in": "r²SCAN", "starting_structure": "a calculated one from the Alexandria database", "slab": {"atoms": 36, "thickness_A": 12.3, "surface_cell": {"a": 4.97, "b": 6.64, "gamma": 68.0}}}, "values": {"surface_energy_J_per_m2": 1.16, "work_function_eV": 4.22, "tensile_surface_stress_averaged_over_directions_N_per_m": 0.2, "outer_atoms_move_out_from_slab_middle_A": {"O": -0.06}, "moment_within_spheres_of_topmost_atoms_μB": {"Ti": 0.2, "W": 0.3}, "their_moment_within_spheres_in_the_crystal_μB": {"Ti": 0.37, "W": 0.54}}, "ground_state": {"method": "r²SCAN", "program": "dft", "energy_above_hull_meV_per_atom": 102, "magnetic_order": "ferromagnetic"}, "notes_on_the_results": {"notes": ["The remaining notes are on the crystal's structure and ground state.", "The Ti and W ions lie on a symmetry axis and, by a rough count from the net moment, may have their d level partly filled, and no run started from a Jahn–Teller distortion that alternates from ion to ion. So r²SCAN could have missed a gap that needs such a distortion, or an order of the orbitals or charges."]}, "run_times": {"this_property": ["The learned potential PET-OMat, first guess at the structure, which DFT may not use (9 atoms): 8 s on 4 vCPUs (AMD EPYC).", "The learned potential PET-OMat, screening and relaxations of candidate slabs, 3 runs (at most 96 atoms): from 2.0 min (1 face) to 6.6 min (12 faces) on 16 vCPUs (AMD EPYC), summing to 11 min.", "r²SCAN relaxation in a fixed cell, 3 runs (spin-polarised, cell with vacuum): from 57 s (27 atoms, 72 k-points, 8 steps) to 3.2 min (54 atoms, 40 k-points, 10 steps) on 16 vCPUs (AMD EPYC), summing to 7.2 min.", "r²SCAN single point, 6 runs (spin-polarised): from 39 s (9 atoms, 2,178 k-points) to 1.9 min (54 atoms, 77 k-points, cell with vacuum) on 16 vCPUs (AMD EPYC), summing to 6.8 min.", "Together these used 6.6 vCPU-hours.", "These runs were for 3 cuts of its faces together."]}}